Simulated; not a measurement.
{"formula": "Cr4Ni15Zn", "space_group": "P4/mmm", "property": "Bader charges", "method": {"name": "r²SCAN, with Bader's analysis of the density", "program": "our DFT code", "known_error": "In our tests on over 100 crystals, our DFT code's and VASP's mean charges of an element differed by 0.01 e in the median, and by about 0.3 e at most, in perchlorates, where our DFT code's match a calculation with all the electrons."}, "notes": ["Sites are numbered by element in the order of the structure's list, and are given only where an element's atoms differ by 0.05 e or more.", "A Bader charge is not an oxidation state: in a salt it's usually smaller, and in an alloy it also counts how the atoms share the space.", "Our own script averages the atoms' charges, and gives any maximum of the density on a bond between two like atoms of a non-metal or metalloid to those atoms.", "Electrons between the atoms, as in an electride, count as an atom's unless the density has a maximum there.", "The remaining notes are on the crystal's structure and ground state.", "r²SCAN puts the magnetic metals Cr, Fe and Co too low in energy beside many of their compounds, so one that has been made can seem unstable, most of all where that element is among its competing phases.", "r²SCAN can give a metal moments that are too large, or that the real one lacks, and can choose the wrong order."], "structure": {"cell": {"a": 3.525, "c": 17.658}, "sites": [["Cr", "2g", 0, 0, 0.1995], ["Cr", "2g", 0, 0, 0.4004], ["Ni", "1c", 0.5, 0.5, 0], ["Ni", "2e", 0, 0.5, 0.5], ["Ni", "2h", 0.5, 0.5, 0.1996], ["Ni", "2h", 0.5, 0.5, 0.3999], ["Ni", "4i", 0, 0.5, 0.1004], ["Ni", "4i", 0, 0.5, 0.2995], ["Zn", "1a", 0, 0, 0]], "relaxed_in": "r²SCAN", "starting_structure": "a calculated one from the Alexandria database"}, "values": {"mean_charges_e": {"Cr": 0.85, "Ni": -0.25, "Zn": 0.31}, "charges_of_unlike_sites_e": {"Ni1": -0.09, "Ni2": -0.28, "Ni3": -0.28, "Ni4": -0.28, "Ni5": -0.2, "Ni6": -0.28}, "mean_basin_volumes_Å3": {"Cr": 9.7, "Ni": 11.4, "Zn": 10.4}}, "ground_state": {"method": "r²SCAN", "program": "our DFT code", "energy_above_hull_meV_per_atom": 16, "magnetic_order": "ferrimagnetic"}, "run_times": {"this_property": ["Our DFT code, r²SCAN single point with Bader charges (20 atoms, 968 k-points, spin-polarised): 5.5 min on 16 vCPUs (Intel Xeon)."]}}